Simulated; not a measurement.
{"material": "amorphous InPrO₃ on GaN", "family": "amorphous insulators on GaN and silicon carbide", "design": {"channel": "GaN", "host": "In", "guest": "Pr", "share": 0.5, "nitrogen": 0}, "what": "one periodic stack of amorphous InPrO₃ and GaN(0001), with two interfaces", "formula": "Ga120In22Pr22H18N120O75", "method": "Quenched from the melt with the learned potential PET-MAD, and partly relaxed in r²SCAN (our DFT code) with the channel's inner planes held. The barriers use this stack's line-up, HSE06 edges for the channel, and dielectric-dependent PBE0 edges for the vibrating glass. The channel is two mirrored halves, whose backs are capped with hydrogen and face each other across a gap.", "check_against_measurements": {"summary": "Barriers for holes were compared with 18 photoemission values from three groups, mostly of simple oxides on GaN. A change of insulator within one group's values was 0.63 eV off, against 1.03 eV for predicting no change, but among the metal oxides alone it was hardly better than predicting no change. Barriers for electrons failed the same check (1.6 eV off, no better than no change), and oxynitrides, the interface's own dipole and the other properties are unchecked.", "properties": {"barrier for holes": {"bar": "missed, with an error in a change of 0.63 eV, where 0.5 was allowed and predicting no change gives 1.03", "least_change_taken_as_resolved": "0.65 eV"}}, "failed": {"barrier for electrons": "an error in a change of 1.63 eV, against a bar of 0.50 and 1.60 for predicting no change"}}, "known_limit": "Against 12 measured cases on GaN and SiC, ten of this method's conduction edges were within about 0.8 eV, as often high as low. MgO's was about 3 eV too low, and that of an oxide of Al and Ti 1.5 eV too high. So a change in the barrier for electrons between insulators was no better than predicting none. Where our DFT code holds a lanthanide's 4f shell in the core, it uses pslibrary's PAW files with an added f projector. That projector was set by agreement with VASP, so a repeat in VASP isn't wholly independent.", "caveats": ["The learned potential treated Pr as La. DFT has Pr with its 4f shell in the core, so the edges leave out any 4f levels.", "By our own rule, a cell is partly crystallised if its cations' strongest Bragg peak is over half a perfect crystal's. Glassy ones have 0.15 to 0.4 of it, and some lie between.", "The hybrid's gaps of these glasses can miss those of real films by about 2 eV either way. Silica's is 9.9 eV against a measured 8.9 (Afanas'ev and Stesmans, 2000), and MgO's barriers on GaN are 2.3 eV for holes and 0.1 for electrons, against a measured 1.2 and 2.8 (Supardan and colleagues, 2019)."], "quench_ps": 13.8, "partly_crystallised": false, "strongest_bragg_peak_of_the_cations": 0.237, "barriers_ev": {"electrons": -0.208, "holes": 0.884}, "r2scan_gap_at_one_k_point_ev": 2.011, "largest_force_left_ev_angstrom": 0.053, "structure_from_learned_potential": {"lattice_angstrom": [[9.567, 5.524, 0.0], [-9.567, 5.524, 0.0], [0.0, 0.0, 48.469]], "sites_fractional": [["Ga", 0.9996, 0.501, 0.5802], ["Ga", 0.1619, 0.8222, 0.5771], ["Ga", 0.0033, 0.0022, 0.5798], ["Ga", 0.1697, 0.3368, 0.5695], ["Ga", 0.3295, 0.6623, 0.5785], ["Ga", 0.3364, 0.1767, 0.5775], ["Ga", 0.5036, 0.5047, 0.5804], ["Ga", 0.6672, 0.8363, 0.5816], ["Ga", 0.4998, 0.0009, 0.5793], ["Ga", 0.6692, 0.3351, 0.5801], ["Ga", 0.8357, 0.6741, 0.5801], ["Ga", 0.8379, 0.1667, 0.5818], ["N", 0.1649, 0.6589, 0.5641], ["N", 0.3301, 0.0013, 0.5664], ["N", 0.1657, 0.1673, 0.5641], ["N", 0.3388, 0.5013, 0.5641], ["N", 0.4984, 0.8318, 0.5667], ["N", 0.506, 0.3397, 0.5657], ["N", 0.668, 0.6715, 0.5665], ["N", 0.8342, 0.0001, 0.5669], ["N", 0.6714, 0.1687, 0.5668], ["N", 0.8347, 0.504, 0.5668], ["N", 0.0018, 0.8365, 0.5654], ["N", 0.9999, 0.3345, 0.5659], ["Ga", 0.1662, 0.6651, 0.5247], ["Ga", 0.3331, 0.9999, 0.5257], ["Ga", 0.1661, 0.164, 0.5239], ["Ga", 0.3368, 0.5026, 0.524], ["Ga", 0.5007, 0.8335, 0.526], ["Ga", 0.5017, 0.335, 0.5255], ["Ga", 0.6673, 0.668, 0.5262], ["Ga", 0.833, 0.9997, 0.5264], ["Ga", 0.6675, 0.1672, 0.5262], ["Ga", 0.8333, 0.5009, 0.5262], ["Ga", 0.9996, 0.8334, 0.5254], ["Ga", 0.9968, 0.3333, 0.5248], ["N", 0.0, 0.5, 0.5121], ["N", 0.1667, 0.8333, 0.5121], ["N", 0.0, 0.0, 0.5121], ["N", 0.1667, 0.3333, 0.5121], ["N", 0.3333, 0.6667, 0.5121], ["N", 0.3333, 0.1667, 0.5121], ["N", 0.5, 0.5, 0.5121], ["N", 0.6667, 0.8333, 0.5121], ["N", 0.5, 0.0, 0.5121], ["N", 0.6667, 0.3333, 0.5121], ["N", 0.8333, 0.6667, 0.5121], ["N", 0.8333, 0.1667, 0.5121], ["Ga", 0.0, 0.5, 0.4717], ["Ga", 0.1667, 0.8333, 0.4717], ["Ga", 0.0, 0.0, 0.4717], ["Ga", 0.1667, 0.3333, 0.4717], ["Ga", 0.3333, 0.6667, 0.4717], ["Ga", 0.3333, 0.1667, 0.4717], ["Ga", 0.5, 0.5, 0.4717], ["Ga", 0.6667, 0.8333, 0.4717], ["Ga", 0.5, 0.0, 0.4717], ["Ga", 0.6667, 0.3333, 0.4717], ["Ga", 0.8333, 0.6667, 0.4717], ["Ga", 0.8333, 0.1667, 0.4717], ["N", 0.1667, 0.6667, 0.4585], ["N", 0.3333, 1.0, 0.4585], ["N", 0.1667, 0.1667, 0.4585], ["N", 0.3333, 0.5, 0.4585], ["N", 0.5, 0.8333, 0.4585], ["N", 0.5, 0.3333, 0.4585], ["N", 0.6667, 0.6667, 0.4585], ["N", 0.8333, 1.0, 0.4585], ["N", 0.6667, 0.1667, 0.4585], ["N", 0.8333, 0.5, 0.4585], ["N", 0.0, 0.8333, 0.4585], ["N", 1.0, 0.3333, 0.4585], ["Ga", 0.1667, 0.6667, 0.4181], ["Ga", 0.3333, 1.0, 0.4181], ["Ga", 0.1667, 0.1667, 0.4181], ["Ga", 0.3333, 0.5, 0.4181], ["Ga", 0.5, 0.8333, 0.4181], ["Ga", 0.5, 0.3333, 0.4181], ["Ga", 0.6667, 0.6667, 0.4181], ["Ga", 0.8333, 1.0, 0.4181], ["Ga", 0.6667, 0.1667, 0.4181], ["Ga", 0.8333, 0.5, 0.4181], ["Ga", 0.0, 0.8333, 0.4181], ["Ga", 1.0, 0.3333, 0.4181], ["N", 0.0, 0.5, 0.4049], ["N", 0.1667, 0.8333, 0.4049], ["N", 0.0, 0.0, 0.4049], ["N", 0.1667, 0.3333, 0.4049], ["N", 0.3333, 0.6667, 0.4049], ["N", 0.3333, 0.1667, 0.4049], ["N", 0.5, 0.5, 0.4049], ["N", 0.6667, 0.8333, 0.4049], ["N", 0.5, 0.0, 0.4049], ["N", 0.6667, 0.3333, 0.4049], ["N", 0.8333, 0.6667, 0.4049], ["N", 0.8333, 0.1667, 0.4049], ["Ga", 0.0, 0.5, 0.3645], ["Ga", 0.1667, 0.8333, 0.3645], ["Ga", 0.0, 0.0, 0.3645], ["Ga", 0.1667, 0.3333, 0.3645], ["Ga", 0.3333, 0.6667, 0.3645], ["Ga", 0.3333, 0.1667, 0.3645], ["Ga", 0.5, 0.5, 0.3645], ["Ga", 0.6667, 0.8333, 0.3645], ["Ga", 0.5, 0.0, 0.3645], ["Ga", 0.6667, 0.3333, 0.3645], ["Ga", 0.8333, 0.6667, 0.3645], ["Ga", 0.8333, 0.1667, 0.3645], ["N", 0.1667, 0.6667, 0.3513], ["N", 0.3333, 1.0, 0.3513], ["N", 0.1667, 0.1667, 0.3513], ["N", 0.3333, 0.5, 0.3513], ["N", 0.5, 0.8333, 0.3513], ["N", 0.5, 0.3333, 0.3513], ["N", 0.6667, 0.6667, 0.3513], ["N", 0.8333, 1.0, 0.3513], ["N", 0.6667, 0.1667, 0.3513], ["N", 0.8333, 0.5, 0.3513], ["N", 0.0, 0.8333, 0.3513], ["N", 1.0, 0.3333, 0.3513], ["H", 0.3333, 1.0, 0.3303], ["H", 0.1667, 0.1667, 0.3303], ["H", 0.3333, 0.5, 0.3303], ["H", 0.5, 0.8333, 0.3303], ["H", 0.6667, 0.6667, 0.3303], ["H", 0.6667, 0.1667, 0.3303], ["H", 0.8333, 0.5, 0.3303], ["H", 0.0, 0.8333, 0.3303], ["H", 1.0, 0.3333, 0.3303], ["Ga", 0.9848, 0.49, 0.0017], ["Ga", 0.1661, 0.8251, 0.9993], ["Ga", 0.0074, 0.9983, 0.9973], ["Ga", 0.1676, 0.3387, 0.9996], ["Ga", 0.3363, 0.6666, 0.9976], ["Ga", 0.331, 0.1644, 0.0096], ["Ga", 0.5, 0.4966, 0.0023], ["Ga", 0.6686, 0.8324, 0.9968], ["Ga", 0.5027, 0.0045, 0.9963], ["Ga", 0.667, 0.3342, 0.9994], ["Ga", 0.8351, 0.6703, 0.0009], ["Ga", 0.838, 0.1633, 0.9986], ["N", 0.1641, 0.6565, 0.0124], ["N", 0.3331, 0.9963, 0.0127], ["N", 0.1658, 0.1701, 0.0133], ["N", 0.3352, 0.5025, 0.0131], ["N", 0.5001, 0.8364, 0.0108], ["N", 0.5005, 0.3298, 0.0152], ["N", 0.6652, 0.6665, 0.0132], ["N", 0.8381, 0.9961, 0.0117], ["N", 0.6694, 0.1668, 0.0114], ["N", 0.8255, 0.5003, 0.0147], ["N", 0.0055, 0.8344, 0.0131], ["N", 0.9991, 0.3298, 0.0137], ["Ga", 0.1667, 0.6647, 0.053], ["Ga", 0.3337, 0.9964, 0.0541], ["Ga", 0.1632, 0.1669, 0.0544], ["Ga", 0.3331, 0.5009, 0.0535], ["Ga", 0.5005, 0.8337, 0.0521], ["Ga", 0.5028, 0.3352, 0.0553], ["Ga", 0.6673, 0.668, 0.0534], ["Ga", 0.8337, 0.999, 0.0523], ["Ga", 0.6673, 0.1664, 0.0525], ["Ga", 0.8323, 0.5003, 0.0542], ["Ga", 0.0009, 0.834, 0.0533], ["Ga", 0.9994, 0.3324, 0.0536], ["N", 0.0, 0.5, 0.0668], ["N", 0.1667, 0.8333, 0.0668], ["N", 0.0, 0.0, 0.0668], ["N", 0.1667, 0.3333, 0.0668], ["N", 0.3333, 0.6667, 0.0668], ["N", 0.3333, 0.1667, 0.0668], ["N", 0.5, 0.5, 0.0668], ["N", 0.6667, 0.8333, 0.0668], ["N", 0.5, 0.0, 0.0668], ["N", 0.6667, 0.3333, 0.0668], ["N", 0.8333, 0.6667, 0.0668], ["N", 0.8333, 0.1667, 0.0668], ["Ga", 0.0, 0.5, 0.1072], ["Ga", 0.1667, 0.8333, 0.1072], ["Ga", 0.0, 0.0, 0.1072], ["Ga", 0.1667, 0.3333, 0.1072], ["Ga", 0.3333, 0.6667, 0.1072], ["Ga", 0.3333, 0.1667, 0.1072], ["Ga", 0.5, 0.5, 0.1072], ["Ga", 0.6667, 0.8333, 0.1072], ["Ga", 0.5, 0.0, 0.1072], ["Ga", 0.6667, 0.3333, 0.1072], ["Ga", 0.8333, 0.6667, 0.1072], ["Ga", 0.8333, 0.1667, 0.1072], ["N", 0.1667, 0.6667, 0.1204], ["N", 0.3333, 1.0, 0.1204], ["N", 0.1667, 0.1667, 0.1204], ["N", 0.3333, 0.5, 0.1204], ["N", 0.5, 0.8333, 0.1204], ["N", 0.5, 0.3333, 0.1204], ["N", 0.6667, 0.6667, 0.1204], ["N", 0.8333, 1.0, 0.1204], ["N", 0.6667, 0.1667, 0.1204], ["N", 0.8333, 0.5, 0.1204], ["N", 0.0, 0.8333, 0.1204], ["N", 1.0, 0.3333, 0.1204], ["Ga", 0.1667, 0.6667, 0.1608], ["Ga", 0.3333, 1.0, 0.1608], ["Ga", 0.1667, 0.1667, 0.1608], ["Ga", 0.3333, 0.5, 0.1608], ["Ga", 0.5, 0.8333, 0.1608], ["Ga", 0.5, 0.3333, 0.1608], ["Ga", 0.6667, 0.6667, 0.1608], ["Ga", 0.8333, 1.0, 0.1608], ["Ga", 0.6667, 0.1667, 0.1608], ["Ga", 0.8333, 0.5, 0.1608], ["Ga", 0.0, 0.8333, 0.1608], ["Ga", 1.0, 0.3333, 0.1608], ["N", 0.0, 0.5, 0.174], ["N", 0.1667, 0.8333, 0.174], ["N", 0.0, 0.0, 0.174], ["N", 0.1667, 0.3333, 0.174], ["N", 0.3333, 0.6667, 0.174], ["N", 0.3333, 0.1667, 0.174], ["N", 0.5, 0.5, 0.174], ["N", 0.6667, 0.8333, 0.174], ["N", 0.5, 0.0, 0.174], ["N", 0.6667, 0.3333, 0.174], ["N", 0.8333, 0.6667, 0.174], ["N", 0.8333, 0.1667, 0.174], ["Ga", 0.0, 0.5, 0.2143], ["Ga", 0.1667, 0.8333, 0.2143], ["Ga", 0.0, 0.0, 0.2143], ["Ga", 0.1667, 0.3333, 0.2143], ["Ga", 0.3333, 0.6667, 0.2143], ["Ga", 0.3333, 0.1667, 0.2143], ["Ga", 0.5, 0.5, 0.2143], ["Ga", 0.6667, 0.8333, 0.2143], ["Ga", 0.5, 0.0, 0.2143], ["Ga", 0.6667, 0.3333, 0.2143], ["Ga", 0.8333, 0.6667, 0.2143], ["Ga", 0.8333, 0.1667, 0.2143], ["N", 0.1667, 0.6667, 0.2275], ["N", 0.3333, 1.0, 0.2275], ["N", 0.1667, 0.1667, 0.2275], ["N", 0.3333, 0.5, 0.2275], ["N", 0.5, 0.8333, 0.2275], ["N", 0.5, 0.3333, 0.2275], ["N", 0.6667, 0.6667, 0.2275], ["N", 0.8333, 1.0, 0.2275], ["N", 0.6667, 0.1667, 0.2275], ["N", 0.8333, 0.5, 0.2275], ["N", 0.0, 0.8333, 0.2275], ["N", 1.0, 0.3333, 0.2275], ["H", 0.3333, 1.0, 0.2486], ["H", 0.1667, 0.1667, 0.2486], ["H", 0.3333, 0.5, 0.2486], ["H", 0.5, 0.8333, 0.2486], ["H", 0.6667, 0.6667, 0.2486], ["H", 0.6667, 0.1667, 0.2486], ["H", 0.8333, 0.5, 0.2486], ["H", 0.0, 0.8333, 0.2486], ["H", 1.0, 0.3333, 0.2486], ["O", 0.7879, 0.0899, 0.9035], ["O", 0.0643, 0.0154, 0.9607], ["O", 0.6492, 0.0997, 0.8509], ["Pr", 0.461, 0.7295, 0.8472], ["In", 0.9031, 0.4755, 0.8068], ["Pr", 0.0232, 0.8086, 0.9291], ["O", 0.7622, 0.3157, 0.6882], ["O", 0.1796, 0.9198, 0.7694], ["In", 0.993, 0.0938, 0.7166], ["O", 0.9783, 0.0858, 0.7617], ["O", 0.9951, 0.3129, 0.7981], ["O", 0.2648, 0.5335, 0.861], ["In", 0.8573, 0.1861, 0.7681], ["In", 0.3995, 0.2726, 0.819], ["O", 0.3206, 0.3124, 0.6693], ["O", 0.4645, 0.736, 0.7298], ["O", 0.3262, 0.2075, 0.6144], ["Pr", 0.651, 0.4777, 0.773], ["Pr", 0.4354, 0.029, 0.8753], ["O", 0.6305, 0.329, 0.9615], ["O", 0.9796, 0.3696, 0.9022], ["O", 0.8695, 0.6375, 0.7907], ["O", 0.3536, 0.771, 0.6607], ["O", 0.849, 0.6991, 0.6179], ["In", 0.8408, 0.53, 0.6383], ["O", 0.2676, 0.9136, 0.7106], ["O", 0.4748, 0.8588, 0.901], ["In", 0.6826, 0.5282, 0.9422], ["In", 0.4946, 0.3542, 0.6408], ["In", 0.0394, 0.7873, 0.6992], ["O", 0.6762, 0.5075, 0.6635], ["O", 0.6664, 0.8437, 0.6204], ["O", 0.5552, 0.2493, 0.9046], ["Pr", 0.7475, 0.2487, 0.9322], ["O", 0.3754, 0.0753, 0.8292], ["O", 0.4894, 0.0297, 0.9584], ["In", 0.8536, 0.2226, 0.8678], ["Pr", 0.2746, 0.989, 0.6338], ["In", 0.4843, 0.6884, 0.6397], ["O", 0.1725, 0.4657, 0.7358], ["O", 0.8535, 0.1604, 0.9608], ["O", 0.6657, 0.8252, 0.9596], ["Pr", 0.6008, 0.1514, 0.8067], ["Pr", 0.2253, 0.5104, 0.7836], ["In", 0.2246, 0.3378, 0.8713], ["O", 0.8929, 0.5991, 0.7211], ["O", 0.5502, 0.5659, 0.914], ["O", 0.2084, 0.1584, 0.7233], ["O", 0.3433, 0.66, 0.9572], ["O", 0.5076, 0.2259, 0.7193], ["O", 0.6048, 0.9961, 0.6883], ["O", 0.4855, 0.4513, 0.9652], ["O", 0.8658, 0.1752, 0.6192], ["Pr", 0.3942, 0.1923, 0.9381], ["Pr", 0.6679, 0.1348, 0.6466], ["O", 0.4012, 0.3338, 0.8601], ["O", 0.025, 0.1842, 0.8548], ["In", 0.658, 0.7336, 0.7168], ["O", 0.0141, 0.9668, 0.8134], ["O", 0.8622, 0.1983, 0.7257], ["O", 0.0189, 0.7675, 0.8546], ["O", 0.3021, 0.6048, 0.6149], ["Pr", 0.1033, 0.2624, 0.6415], ["Pr", 0.1765, 0.851, 0.8157], ["O", 0.1529, 0.4562, 0.6719], ["In", 0.6479, 0.1452, 0.7178], ["Pr", 0.0969, 0.5174, 0.9396], ["Pr", 0.8715, 0.8834, 0.6486], ["In", 0.4088, 0.8408, 0.7006], ["O", 0.1727, 0.3599, 0.9616], ["O", 0.1756, 0.794, 0.9625], ["O", 0.8719, 0.4061, 0.8477], ["O", 0.9679, 0.1187, 0.6741], ["O", 0.3121, 0.8138, 0.8497], ["Pr", 0.3401, 0.4703, 0.7044], ["Pr", 0.994, 0.4472, 0.7064], ["Pr", 0.9394, 0.8539, 0.7679], ["O", 0.8127, 0.5559, 0.9083], ["O", 0.5212, 0.0166, 0.752], ["O", 0.9165, 0.4454, 0.9658], ["In", 0.369, 0.4942, 0.9387], ["O", 0.6215, 0.4044, 0.8203], ["O", 0.4979, 0.5184, 0.6181], ["O", 0.5395, 0.6686, 0.6798], ["O", 0.9247, 0.9239, 0.9052], ["O", 0.2836, 0.9938, 0.9147], ["O", 0.7067, 0.0215, 0.7916], ["O", 0.1564, 0.7797, 0.6138], ["O", 0.2606, 0.3328, 0.8051], ["In", 0.6813, 0.442, 0.7026], ["O", 0.695, 0.7624, 0.7599], ["O", 0.1165, 0.6096, 0.8086], ["O", 0.9849, 0.4819, 0.6184], ["O", 0.1123, 0.9512, 0.6703], ["O", 0.8821, 0.8638, 0.7099], ["In", 0.5609, 0.8485, 0.7681], ["O", 0.4914, 0.0098, 0.6165], ["Pr", 0.0871, 0.5996, 0.8676], ["In", 0.3483, 0.8483, 0.9347], ["In", 0.3509, 0.0747, 0.7495], ["Pr", 0.6663, 0.8378, 0.9152], ["O", 0.0285, 0.0235, 0.6175], ["In", 0.3146, 0.134, 0.6911], ["Pr", 0.0067, 0.1438, 0.9301], ["O", 0.5708, 0.5147, 0.7256], ["O", 0.0096, 0.6274, 0.6693], ["O", 0.2497, 0.3086, 0.9133], ["O", 0.7722, 0.3343, 0.7754], ["O", 0.4632, 0.1604, 0.6614], ["O", 0.4596, 0.2361, 0.7786], ["In", 0.057, 0.1686, 0.8092], ["In", 0.1637, 0.6271, 0.6421], ["O", 0.8446, 0.6861, 0.9632], ["Pr", 0.6416, 0.4823, 0.8727], ["Pr", 0.9048, 0.8857, 0.8577], ["O", 0.6699, 0.3432, 0.6187], ["O", 0.6701, 0.7215, 0.8628], ["O", 0.4329, 0.7114, 0.7986], ["O", 0.1577, 0.7003, 0.9104]]}, "structure_after_r2scan": {"lattice_angstrom": [[9.567, 5.524, 0.0], [-9.567, 5.524, 0.0], [0.0, 0.0, 48.469]], "sites_fractional": [["Ga", 0.9974, 0.5, 0.5805], ["Ga", 0.1611, 0.8221, 0.5777], ["Ga", 0.0022, 0.0022, 0.5801], ["Ga", 0.169, 0.3367, 0.5697], ["Ga", 0.327, 0.6608, 0.5791], ["Ga", 0.3353, 0.1767, 0.5767], ["Ga", 0.5026, 0.5048, 0.5801], ["Ga", 0.6647, 0.8353, 0.5822], ["Ga", 0.4963, 0.0003, 0.5801], ["Ga", 0.6668, 0.334, 0.5804], ["Ga", 0.8344, 0.6737, 0.5803], ["Ga", 0.8343, 0.1658, 0.5819], ["N", 0.1632, 0.6586, 0.5645], ["N", 0.3282, 0.0007, 0.5663], ["N", 0.1637, 0.1669, 0.5639], ["N", 0.3376, 0.5017, 0.5642], ["N", 0.4962, 0.8313, 0.5673], ["N", 0.5055, 0.3402, 0.5654], ["N", 0.6674, 0.672, 0.5665], ["N", 0.8324, 0.9993, 0.5672], ["N", 0.6681, 0.1674, 0.5669], ["N", 0.8329, 0.5032, 0.5669], ["N", 0.001, 0.8362, 0.5656], ["N", 0.9985, 0.3339, 0.5661], ["Ga", 0.1661, 0.6652, 0.525], ["Ga", 0.3329, 0.9995, 0.5258], ["Ga", 0.1657, 0.164, 0.5239], ["Ga", 0.3368, 0.5028, 0.5241], ["Ga", 0.5004, 0.8335, 0.5264], ["Ga", 0.5021, 0.3354, 0.5255], ["Ga", 0.6674, 0.6683, 0.5263], ["Ga", 0.8326, 0.9994, 0.5266], ["Ga", 0.6668, 0.1669, 0.5264], ["Ga", 0.8329, 0.5008, 0.5263], ["Ga", 0.9997, 0.8335, 0.5257], ["Ga", 0.9967, 0.3333, 0.525], ["N", 0.0, 0.5, 0.5121], ["N", 0.1667, 0.8333, 0.5121], ["N", 0.0, 0.0, 0.5121], ["N", 0.1667, 0.3333, 0.5121], ["N", 0.3333, 0.6667, 0.5121], ["N", 0.3333, 0.1667, 0.5121], ["N", 0.5, 0.5, 0.5121], ["N", 0.6667, 0.8333, 0.5121], ["N", 0.5, 0.0, 0.5121], ["N", 0.6667, 0.3333, 0.5121], ["N", 0.8333, 0.6667, 0.5121], ["N", 0.8333, 0.1667, 0.5121], ["Ga", 0.0, 0.5, 0.4717], ["Ga", 0.1667, 0.8333, 0.4717], ["Ga", 0.0, 0.0, 0.4717], ["Ga", 0.1667, 0.3333, 0.4717], ["Ga", 0.3333, 0.6667, 0.4717], ["Ga", 0.3333, 0.1667, 0.4717], ["Ga", 0.5, 0.5, 0.4717], ["Ga", 0.6667, 0.8333, 0.4717], ["Ga", 0.5, 0.0, 0.4717], ["Ga", 0.6667, 0.3333, 0.4717], ["Ga", 0.8333, 0.6667, 0.4717], ["Ga", 0.8333, 0.1667, 0.4717], ["N", 0.1667, 0.6667, 0.4585], ["N", 0.3333, 1.0, 0.4585], ["N", 0.1667, 0.1667, 0.4585], ["N", 0.3333, 0.5, 0.4585], ["N", 0.5, 0.8333, 0.4585], ["N", 0.5, 0.3333, 0.4585], ["N", 0.6667, 0.6667, 0.4585], ["N", 0.8333, 1.0, 0.4585], ["N", 0.6667, 0.1667, 0.4585], ["N", 0.8333, 0.5, 0.4585], ["N", 0.0, 0.8333, 0.4585], ["N", 1.0, 0.3333, 0.4585], ["Ga", 0.1667, 0.6667, 0.4181], ["Ga", 0.3333, 1.0, 0.4181], ["Ga", 0.1667, 0.1667, 0.4181], ["Ga", 0.3333, 0.5, 0.4181], ["Ga", 0.5, 0.8333, 0.4181], ["Ga", 0.5, 0.3333, 0.4181], ["Ga", 0.6667, 0.6667, 0.4181], ["Ga", 0.8333, 1.0, 0.4181], ["Ga", 0.6667, 0.1667, 0.4181], ["Ga", 0.8333, 0.5, 0.4181], ["Ga", 0.0, 0.8333, 0.4181], ["Ga", 1.0, 0.3333, 0.4181], ["N", 0.0, 0.5, 0.4049], ["N", 0.1667, 0.8333, 0.4049], ["N", 0.0, 0.0, 0.4049], ["N", 0.1667, 0.3333, 0.4049], ["N", 0.3333, 0.6667, 0.4049], ["N", 0.3333, 0.1667, 0.4049], ["N", 0.5, 0.5, 0.4049], ["N", 0.6667, 0.8333, 0.4049], ["N", 0.5, 0.0, 0.4049], ["N", 0.6667, 0.3333, 0.4049], ["N", 0.8333, 0.6667, 0.4049], ["N", 0.8333, 0.1667, 0.4049], ["Ga", 0.0, 0.5, 0.3645], ["Ga", 0.1667, 0.8333, 0.3645], ["Ga", 0.0, 0.0, 0.3645], ["Ga", 0.1667, 0.3333, 0.3645], ["Ga", 0.3333, 0.6667, 0.3645], ["Ga", 0.3333, 0.1667, 0.3645], ["Ga", 0.5, 0.5, 0.3645], ["Ga", 0.6667, 0.8333, 0.3645], ["Ga", 0.5, 0.0, 0.3645], ["Ga", 0.6667, 0.3333, 0.3645], ["Ga", 0.8333, 0.6667, 0.3645], ["Ga", 0.8333, 0.1667, 0.3645], ["N", 0.1667, 0.6667, 0.3513], ["N", 0.3333, 1.0, 0.3513], ["N", 0.1667, 0.1667, 0.3513], ["N", 0.3333, 0.5, 0.3513], ["N", 0.5, 0.8333, 0.3513], ["N", 0.5, 0.3333, 0.3513], ["N", 0.6667, 0.6667, 0.3513], ["N", 0.8333, 1.0, 0.3513], ["N", 0.6667, 0.1667, 0.3513], ["N", 0.8333, 0.5, 0.3513], ["N", 0.0, 0.8333, 0.3513], ["N", 1.0, 0.3333, 0.3513], ["H", 0.3333, 1.0, 0.3303], ["H", 0.1667, 0.1667, 0.3303], ["H", 0.3333, 0.5, 0.3303], ["H", 0.5, 0.8333, 0.3303], ["H", 0.6667, 0.6667, 0.3303], ["H", 0.6667, 0.1667, 0.3303], ["H", 0.8333, 0.5, 0.3303], ["H", 0.0, 0.8333, 0.3303], ["H", 1.0, 0.3333, 0.3303], ["Ga", 0.9834, 0.4867, 0.0025], ["Ga", 0.1667, 0.8266, 0.9992], ["Ga", 0.0074, 0.9999, 0.9969], ["Ga", 0.1681, 0.3411, 0.9989], ["Ga", 0.3373, 0.669, 0.9975], ["Ga", 0.3311, 0.1644, 0.0085], ["Ga", 0.4994, 0.4964, 0.0022], ["Ga", 0.6691, 0.8282, 0.9956], ["Ga", 0.505, 0.0068, 0.9962], ["Ga", 0.6679, 0.3377, 0.9988], ["Ga", 0.839, 0.6718, 0.0016], ["Ga", 0.8388, 0.1615, 0.9991], ["N", 0.1634, 0.6566, 0.0121], ["N", 0.3347, 0.9971, 0.0126], ["N", 0.167, 0.1723, 0.0129], ["N", 0.3355, 0.5042, 0.013], ["N", 0.503, 0.8378, 0.0103], ["N", 0.5005, 0.3299, 0.0149], ["N", 0.6665, 0.6647, 0.0132], ["N", 0.8362, 0.9925, 0.0117], ["N", 0.6712, 0.1697, 0.0113], ["N", 0.8267, 0.5005, 0.0151], ["N", 0.0083, 0.8378, 0.0135], ["N", 0.9998, 0.3282, 0.0142], ["Ga", 0.1667, 0.6648, 0.0528], ["Ga", 0.3339, 0.9969, 0.0538], ["Ga", 0.1635, 0.1673, 0.0539], ["Ga", 0.333, 0.501, 0.0532], ["Ga", 0.5012, 0.8341, 0.0517], ["Ga", 0.5025, 0.3349, 0.0549], ["Ga", 0.6672, 0.6679, 0.0532], ["Ga", 0.8333, 0.998, 0.0522], ["Ga", 0.6675, 0.1671, 0.0522], ["Ga", 0.8319, 0.5002, 0.0544], ["Ga", 0.0014, 0.8346, 0.0533], ["Ga", 0.9997, 0.332, 0.0538], ["N", 0.0, 0.5, 0.0668], ["N", 0.1667, 0.8333, 0.0668], ["N", 0.0, 0.0, 0.0668], ["N", 0.1667, 0.3333, 0.0668], ["N", 0.3333, 0.6667, 0.0668], ["N", 0.3333, 0.1667, 0.0668], ["N", 0.5, 0.5, 0.0668], ["N", 0.6667, 0.8333, 0.0668], ["N", 0.5, 0.0, 0.0668], ["N", 0.6667, 0.3333, 0.0668], ["N", 0.8333, 0.6667, 0.0668], ["N", 0.8333, 0.1667, 0.0668], ["Ga", 0.0, 0.5, 0.1072], ["Ga", 0.1667, 0.8333, 0.1072], ["Ga", 0.0, 0.0, 0.1072], ["Ga", 0.1667, 0.3333, 0.1072], ["Ga", 0.3333, 0.6667, 0.1072], ["Ga", 0.3333, 0.1667, 0.1072], ["Ga", 0.5, 0.5, 0.1072], ["Ga", 0.6667, 0.8333, 0.1072], ["Ga", 0.5, 0.0, 0.1072], ["Ga", 0.6667, 0.3333, 0.1072], ["Ga", 0.8333, 0.6667, 0.1072], ["Ga", 0.8333, 0.1667, 0.1072], ["N", 0.1667, 0.6667, 0.1204], ["N", 0.3333, 1.0, 0.1204], ["N", 0.1667, 0.1667, 0.1204], ["N", 0.3333, 0.5, 0.1204], ["N", 0.5, 0.8333, 0.1204], ["N", 0.5, 0.3333, 0.1204], ["N", 0.6667, 0.6667, 0.1204], ["N", 0.8333, 1.0, 0.1204], ["N", 0.6667, 0.1667, 0.1204], ["N", 0.8333, 0.5, 0.1204], ["N", 0.0, 0.8333, 0.1204], ["N", 1.0, 0.3333, 0.1204], ["Ga", 0.1667, 0.6667, 0.1608], ["Ga", 0.3333, 1.0, 0.1608], ["Ga", 0.1667, 0.1667, 0.1608], ["Ga", 0.3333, 0.5, 0.1608], ["Ga", 0.5, 0.8333, 0.1608], ["Ga", 0.5, 0.3333, 0.1608], ["Ga", 0.6667, 0.6667, 0.1608], ["Ga", 0.8333, 1.0, 0.1608], ["Ga", 0.6667, 0.1667, 0.1608], ["Ga", 0.8333, 0.5, 0.1608], ["Ga", 0.0, 0.8333, 0.1608], ["Ga", 1.0, 0.3333, 0.1608], ["N", 0.0, 0.5, 0.174], ["N", 0.1667, 0.8333, 0.174], ["N", 0.0, 0.0, 0.174], ["N", 0.1667, 0.3333, 0.174], ["N", 0.3333, 0.6667, 0.174], ["N", 0.3333, 0.1667, 0.174], ["N", 0.5, 0.5, 0.174], ["N", 0.6667, 0.8333, 0.174], ["N", 0.5, 0.0, 0.174], ["N", 0.6667, 0.3333, 0.174], ["N", 0.8333, 0.6667, 0.174], ["N", 0.8333, 0.1667, 0.174], ["Ga", 0.0, 0.5, 0.2143], ["Ga", 0.1667, 0.8333, 0.2143], ["Ga", 0.0, 0.0, 0.2143], ["Ga", 0.1667, 0.3333, 0.2143], ["Ga", 0.3333, 0.6667, 0.2143], ["Ga", 0.3333, 0.1667, 0.2143], ["Ga", 0.5, 0.5, 0.2143], ["Ga", 0.6667, 0.8333, 0.2143], ["Ga", 0.5, 0.0, 0.2143], ["Ga", 0.6667, 0.3333, 0.2143], ["Ga", 0.8333, 0.6667, 0.2143], ["Ga", 0.8333, 0.1667, 0.2143], ["N", 0.1667, 0.6667, 0.2275], ["N", 0.3333, 1.0, 0.2275], ["N", 0.1667, 0.1667, 0.2275], ["N", 0.3333, 0.5, 0.2275], ["N", 0.5, 0.8333, 0.2275], ["N", 0.5, 0.3333, 0.2275], ["N", 0.6667, 0.6667, 0.2275], ["N", 0.8333, 1.0, 0.2275], ["N", 0.6667, 0.1667, 0.2275], ["N", 0.8333, 0.5, 0.2275], ["N", 0.0, 0.8333, 0.2275], ["N", 1.0, 0.3333, 0.2275], ["H", 0.3333, 1.0, 0.2486], ["H", 0.1667, 0.1667, 0.2486], ["H", 0.3333, 0.5, 0.2486], ["H", 0.5, 0.8333, 0.2486], ["H", 0.6667, 0.6667, 0.2486], ["H", 0.6667, 0.1667, 0.2486], ["H", 0.8333, 0.5, 0.2486], ["H", 0.0, 0.8333, 0.2486], ["H", 1.0, 0.3333, 0.2486], ["O", 0.79, 0.0974, 0.9045], ["O", 0.0632, 0.0208, 0.9605], ["O", 0.6659, 0.1218, 0.8499], ["Pr", 0.4655, 0.7342, 0.8478], ["In", 0.8889, 0.491, 0.812], ["Pr", 0.0253, 0.8205, 0.9292], ["O", 0.752, 0.3133, 0.6875], ["O", 0.1833, 0.9348, 0.771], ["In", 0.976, 0.0915, 0.713], ["O", 0.9627, 0.0762, 0.7557], ["O", 0.0053, 0.3128, 0.7999], ["O", 0.274, 0.5414, 0.8647], ["In", 0.8731, 0.1964, 0.7684], ["In", 0.4232, 0.2912, 0.8187], ["O", 0.3084, 0.3113, 0.6668], ["O", 0.4752, 0.7505, 0.7312], ["O", 0.3244, 0.2094, 0.6132], ["Pr", 0.6754, 0.4928, 0.7688], ["Pr", 0.4511, 0.0412, 0.8739], ["O", 0.6334, 0.3428, 0.961], ["O", 0.9817, 0.3755, 0.9064], ["O", 0.8781, 0.6558, 0.7921], ["O", 0.3457, 0.765, 0.6619], ["O", 0.8472, 0.6978, 0.618], ["In", 0.8337, 0.5265, 0.6386], ["O", 0.2571, 0.9078, 0.7128], ["O", 0.4813, 0.8687, 0.9001], ["In", 0.6841, 0.556, 0.9432], ["In", 0.4857, 0.3536, 0.6406], ["In", 0.0278, 0.7842, 0.6996], ["O", 0.669, 0.5091, 0.663], ["O", 0.6612, 0.8404, 0.6212], ["O", 0.5848, 0.267, 0.9021], ["Pr", 0.7514, 0.2479, 0.9361], ["O", 0.3864, 0.0856, 0.828], ["O", 0.5008, 0.0383, 0.9582], ["In", 0.8594, 0.2373, 0.8708], ["Pr", 0.2667, 0.9982, 0.6338], ["In", 0.4769, 0.6816, 0.6406], ["O", 0.166, 0.4783, 0.7382], ["O", 0.8505, 0.1445, 0.9618], ["O", 0.6618, 0.7916, 0.959], ["Pr", 0.6099, 0.156, 0.8045], ["Pr", 0.2204, 0.5197, 0.7855], ["In", 0.2523, 0.3515, 0.8727], ["O", 0.8703, 0.587, 0.7228], ["O", 0.5465, 0.5707, 0.9134], ["O", 0.1972, 0.1983, 0.7179], ["O", 0.3414, 0.6673, 0.9574], ["O", 0.4933, 0.2147, 0.7196], ["O", 0.5953, 0.9955, 0.6887], ["O", 0.4796, 0.4523, 0.9651], ["O", 0.8562, 0.1763, 0.6193], ["Pr", 0.4139, 0.2201, 0.9341], ["Pr", 0.6594, 0.1346, 0.6473], ["O", 0.4243, 0.3413, 0.8607], ["O", 0.0394, 0.1984, 0.8596], ["In", 0.6481, 0.7228, 0.7163], ["O", 0.0221, 0.985, 0.8147], ["O", 0.8585, 0.2126, 0.726], ["O", 0.0208, 0.7727, 0.8548], ["O", 0.2953, 0.6015, 0.6155], ["Pr", 0.0894, 0.2618, 0.6421], ["Pr", 0.1792, 0.86, 0.8173], ["O", 0.135, 0.4482, 0.6735], ["In", 0.6443, 0.1448, 0.7182], ["Pr", 0.0982, 0.5363, 0.9415], ["Pr", 0.8641, 0.8807, 0.6483], ["In", 0.4011, 0.8364, 0.7013], ["O", 0.1694, 0.3718, 0.9609], ["O", 0.179, 0.8017, 0.9624], ["O", 0.8731, 0.4276, 0.8541], ["O", 0.9372, 0.1061, 0.6718], ["O", 0.317, 0.824, 0.8501], ["Pr", 0.3177, 0.4523, 0.7052], ["Pr", 0.9845, 0.4513, 0.7079], ["Pr", 0.943, 0.8716, 0.771], ["O", 0.8223, 0.5959, 0.9094], ["O", 0.5307, 0.0284, 0.7554], ["O", 0.9113, 0.4312, 0.9672], ["In", 0.3701, 0.5052, 0.9388], ["O", 0.6506, 0.416, 0.8207], ["O", 0.4979, 0.5207, 0.6176], ["O", 0.5167, 0.6523, 0.681], ["O", 0.9302, 0.9393, 0.9055], ["O", 0.2993, 0.0105, 0.9136], ["O", 0.7196, 0.0253, 0.7914], ["O", 0.1583, 0.7851, 0.6146], ["O", 0.2777, 0.3538, 0.8093], ["In", 0.665, 0.4334, 0.7012], ["O", 0.6974, 0.7485, 0.7598], ["O", 0.1093, 0.6119, 0.8125], ["O", 0.9825, 0.4851, 0.6188], ["O", 0.1115, 0.9554, 0.6717], ["O", 0.8673, 0.8531, 0.7048], ["In", 0.5732, 0.8491, 0.7692], ["O", 0.4821, 0.0105, 0.6171], ["Pr", 0.1017, 0.6141, 0.8683], ["In", 0.3523, 0.863, 0.9336], ["In", 0.363, 0.0759, 0.752], ["Pr", 0.6715, 0.8452, 0.9134], ["O", 0.0301, 0.0249, 0.6178], ["In", 0.3023, 0.1328, 0.6921], ["Pr", 0.0133, 0.1572, 0.9295], ["O", 0.5582, 0.504, 0.7258], ["O", 0.0011, 0.6265, 0.6705], ["O", 0.262, 0.3085, 0.9145], ["O", 0.7891, 0.3457, 0.7778], ["O", 0.4535, 0.1616, 0.6623], ["O", 0.4761, 0.2554, 0.7784], ["In", 0.0763, 0.1904, 0.816], ["In", 0.1583, 0.6301, 0.6427], ["O", 0.8618, 0.6857, 0.9644], ["Pr", 0.6699, 0.4722, 0.8733], ["Pr", 0.9116, 0.8976, 0.8589], ["O", 0.6648, 0.3398, 0.6191], ["O", 0.6781, 0.7602, 0.8647], ["O", 0.4355, 0.7168, 0.7994], ["O", 0.1602, 0.7152, 0.9108]]}, "definitions": "The barrier for holes is the channel's valence edge less the insulator's, and that for electrons is the insulator's conduction edge less the channel's. By our own rule, the glass's valence edge passes over one filled level for every 20 anions, which in oxides usually puts it 0.2 to 0.7 eV under the highest, and with nitrogen can put it further. Its conduction edge passes over up to as many empty levels that are spread over fewer than ten atoms.", "run_times": ["r²SCAN and HSE06 on the channel's crystal in our DFT code (4 atoms): 11 s on 16 vCPUs (Intel Xeon).", "melt, quench and vibrations of the glass with PET-MAD, 6 runs (105 atoms): 906 to 2,257 s each on 4 vCPUs (AMD EPYC, Intel Xeon).", "r²SCAN relaxation of the glass in our DFT code, 6 runs (105 atoms): 140 to 1,167 s each on 16 vCPUs (AMD EPYC, Intel Xeon).", "levels of the glass in our DFT code, once with HSE06 and twice with dielectric-dependent PBE0, 6 runs (105 atoms): 323 to 586 s each on 16 vCPUs (AMD EPYC, Intel Xeon).", "melt and quench of the insulator on the channel with PET-MAD, 10 runs (287 atoms): 722 to 1,549 s each on 16 vCPUs (AMD EPYC, Intel Xeon).", "r²SCAN relaxation of the stack in our DFT code, 10 runs (377 atoms): 422 to 838 s each on 16 vCPUs (AMD EPYC, Intel Xeon)."]}